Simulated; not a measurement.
{"formula": "SrZnVF6", "space_group": "P312", "property": "magnetic ground state among collinear orders", "method": {"name": "r²SCAN+U (U = 1 eV on V)", "program": "dft", "known_error": "On oxides and halides with a U in our tests, it told rightly whether a magnet has a net moment or is an antiferromagnet in 158 of 184, missed measured ordered moments by 0.3 μB on average, and gave an order to 10 of 11 that really have none. Its competing phases and elements may have used any of our builds. Put on one zero, their energies agreed within 0.13 meV per atom in nine of ten, but about one magnetic run in fifty ended in another state."}, "notes": ["The moments are spins alone, and a site's is that within a sphere whose radius is about 0.4 of its atom's shortest bond.", "In our tests on five chlorides and bromides, the gap in r²SCAN with a U was up to 1.5 eV too narrow. We have tested no fluoride, whose gap may be several eV too narrow."], "caution": "Some of these results are doubtful; see the notes after them.", "structure": {"cell": {"a": 5.391, "c": 5.187}, "sites": [["Sr", "1a", 0, 0, 0], ["Zn", "1d", "1/3", "2/3", 0.5], ["V", "1f", "2/3", "1/3", 0.5], ["F", "6l", 0.007, 0.3628, 0.2852]], "relaxed_in": "r²SCAN+U (U = 1 eV on V)", "starting_structure": "a calculated one from the Alexandria database"}, "values": {"magnetic_order": "ferromagnetic", "kind_of_order_is_decided_in_this_method": false, "net_moment_μB_per_formula_unit": 3.0, "magnetisation_T": 0.27, "site_moments_μB": {"V": 2.28}, "list_of_orders": [{"order": "spins opposed in all of the V–V pairs at 5.19 Å and 2/3 at 5.39 Å", "energy_meV_per_magnetic_atom": -0.1}, {"order": "spins opposed in half of the V–V pairs at 5.19 Å and 2/3 at 5.39 Å", "energy_meV_per_magnetic_atom": -0.1}, {"order": "spins opposed in none of the V–V pairs at 5.19 Å and 2/3 at 5.39 Å", "energy_meV_per_magnetic_atom": -0.1}, {"order": "parallel spins", "energy_meV_per_magnetic_atom": 0}]}, "ground_state": {"method": "r²SCAN+U", "program": "dft", "energy_above_hull_meV_per_atom": 32}, "notes_on_the_results": {"notes": ["By their coarse meshes of k-points, the list's energies can be several meV off.", "The lowest orders that were compared lie within 1 meV per magnetic atom of each other, so in this method the crystal would order only below about 10 K, if at all, unless other pairs of spins couple more strongly.", "The magnetic order is undecided, since the lowest states are too close to rank with confidence. One of them has opposed spins and no net moment, and the values are for another.", "No state is clearly lower than this one, of those found from six collinear starts. The list's distances and energies, per V, are from rougher runs with fewer k-points, on the structure relaxed from parallel spins. With the full k-points, and relaxed only where that promised a gain, the best other state lies 0.1 meV per V lower. That is so slight that parallel spins are shown by convention. The gap depends on the order: in r²SCAN+U and on the same k-points, another state, with opposed spins and no net moment, has a gap that is 0.09 eV wider. The list leaves out further states, from 0.0 up."]}}